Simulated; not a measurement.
{"series": "Ge on Si in 3C-SiC", "what_changes": "the dopant's concentration, and with it the shape of its ordered array", "about": "These values are gathered from the members' own records, and the series may have further members that aren't given here. A pair of members is compared in the methods that have both. The methods disagree on it if two put it in opposite orders, each by more than any stated margin, and it's otherwise too close to tell if one is within that margin. Signs are counted likewise. A percentage is null where the mean size is within the margin. Agreement between methods doesn't show that they're right.", "quantities": [{"quantity": "free electrons for each dopant, with holes negative", "methods_and_checks": ["Plane-wave PAW calculations in VASP 6.6.1 (our patched build) of ordered supercells with the undoped lattice, on r²SCAN's structures (with rVV10 in a layered host), with no spin–orbit coupling. Our own script unfolds their bands onto the host's."], "members": [{"member": "0.926% of the Si sites (4.5×10²⁰ cm⁻³)", "r²SCAN": 0.0, "TASK": 0.0, "LAK": 0.0}, {"member": "1.56% of the Si sites (7.6×10²⁰ cm⁻³)", "HSE06": 0.0, "r²SCAN": 0.0, "TASK": 0.0, "LAK": 0.0}, {"member": "3.12% of the Si sites (1.5×10²¹ cm⁻³)", "HSE06": 0.0, "r²SCAN": 0.0, "TASK": 0.0, "LAK": 0.0}, {"member": "3.7% of the Si sites (1.8×10²¹ cm⁻³)", "HSE06": 0.0, "r²SCAN": 0.0, "TASK": 0.0, "LAK": 0.0}, {"member": "6.25% of the Si sites (3.0×10²¹ cm⁻³)", "HSE06": 0.0, "r²SCAN": 0.0, "TASK": 0.0, "LAK": 0.0}], "agreement": {"margin": 0.15, "all methods": {"on_each_member's_sign": {"agree": 0, "disagree": 0, "too_close_to_tell": 5}, "on_each_pair's_order": {"agree": 0, "disagree": 0, "too_close_to_tell": 10}}, "TASK against r²SCAN": {"on_each_member's_sign": {"agree": 0, "disagree": 0, "too_close_to_tell": 5}, "on_each_pair's_order": {"agree": 0, "disagree": 0, "too_close_to_tell": 10}, "mean_difference": 0.0, "mean_absolute_difference_as_percent_of_the_mean_size": null, "mean_absolute_difference_in_changes_between_members_as_percent_of_their_mean_size": null}, "LAK against r²SCAN": {"on_each_member's_sign": {"agree": 0, "disagree": 0, "too_close_to_tell": 5}, "on_each_pair's_order": {"agree": 0, "disagree": 0, "too_close_to_tell": 10}, "mean_difference": 0.0, "mean_absolute_difference_as_percent_of_the_mean_size": null, "mean_absolute_difference_in_changes_between_members_as_percent_of_their_mean_size": null}, "HSE06 against r²SCAN": {"on_each_member's_sign": {"agree": 0, "disagree": 0, "too_close_to_tell": 4}, "on_each_pair's_order": {"agree": 0, "disagree": 0, "too_close_to_tell": 6}, "mean_difference": 0.0, "mean_absolute_difference_as_percent_of_the_mean_size": null, "mean_absolute_difference_in_changes_between_members_as_percent_of_their_mean_size": null}}}, {"quantity": "the gap between the cell's own filled and empty bands, at the undoped lattice, in eV", "methods_and_checks": ["Plane-wave PAW calculations in VASP 6.6.1 (our patched build) of ordered supercells with the undoped lattice, on r²SCAN's structures (with rVV10 in a layered host), with no spin–orbit coupling. Our own script unfolds their bands onto the host's. It's over the k-points that were run, and counts the dopant's own bands. It's negative where they overlap, and isn't given where the carriers are clearly free or a band is partly filled."], "members": [{"member": "0.926% of the Si sites (4.5×10²⁰ cm⁻³)", "r²SCAN": 1.724, "TASK": 1.993, "LAK": 2.136}, {"member": "1.56% of the Si sites (7.6×10²⁰ cm⁻³)", "HSE06": 2.228, "r²SCAN": 1.724, "TASK": 1.995, "LAK": 2.137}, {"member": "3.12% of the Si sites (1.5×10²¹ cm⁻³)", "HSE06": 2.233, "r²SCAN": 1.731, "TASK": 2.002, "LAK": 2.142}, {"member": "3.7% of the Si sites (1.8×10²¹ cm⁻³)", "HSE06": 2.23, "r²SCAN": 1.727, "TASK": 1.998, "LAK": 2.136}, {"member": "6.25% of the Si sites (3.0×10²¹ cm⁻³)", "HSE06": 2.247, "r²SCAN": 1.746, "TASK": 2.017, "LAK": 2.153}], "agreement": {"margin": 0.01, "all methods": {"on_each_member's_sign": {"agree": 5, "disagree": 0}, "on_each_pair's_order": {"agree": 4, "disagree": 0, "too_close_to_tell": 6}}, "TASK against r²SCAN": {"on_each_member's_sign": {"agree": 5, "disagree": 0}, "on_each_pair's_order": {"agree": 4, "disagree": 0, "too_close_to_tell": 6}, "mean_difference": 0.271, "mean_absolute_difference_as_percent_of_the_mean_size": 15.6, "mean_absolute_difference_in_changes_between_members_as_percent_of_their_mean_size": 7.8}, "LAK against r²SCAN": {"on_each_member's_sign": {"agree": 5, "disagree": 0}, "on_each_pair's_order": {"agree": 4, "disagree": 0, "too_close_to_tell": 6}, "mean_difference": 0.41, "mean_absolute_difference_as_percent_of_the_mean_size": 23.7, "mean_absolute_difference_in_changes_between_members_as_percent_of_their_mean_size": 29.4}, "HSE06 against r²SCAN": {"on_each_member's_sign": {"agree": 4, "disagree": 0}, "on_each_pair's_order": {"agree": 3, "disagree": 0, "too_close_to_tell": 3}, "mean_difference": 0.502, "mean_absolute_difference_as_percent_of_the_mean_size": 29.0, "mean_absolute_difference_in_changes_between_members_as_percent_of_their_mean_size": 14.3}}}, {"quantity": "the change in the gap between the host's band edges, at the undoped lattice, in eV", "methods_and_checks": ["Plane-wave PAW calculations in VASP 6.6.1 (our patched build) of ordered supercells with the undoped lattice, on r²SCAN's structures (with rVV10 in a layered host), with no spin–orbit coupling. Our own script unfolds their bands onto the host's. None of these functionals has the carriers' dynamical screening, which narrows a real doped crystal's gap, and only the hybrid has part of their exchange. The gap's narrowing by carriers missed our check: for Si in β-Ga₂O₃ and Zn in GaAs, HSE06 gave only about 12% of that inferred from measurements, and the meta-GGAs about 5%. For 11 isovalent dopants in tetrahedral hosts and In₂O₃, HSE06's change of gap, with the lattice free, always had the measured sign, and a median error of 0.02 eV, or 18% (15 to 34% in the meta-GGAs). It missed our check on the differences between one host's dopants. The array's shape matters. For 147 dopants in two shapes of cell, scaled to one concentration, r²SCAN's change of gap differed by a median of 0.012 eV (28% of it), and for one in ten by over 0.04 eV, or more than its own size. The edges are the host's own, at Γ and at X, and each is the mean of any states that the dopant splits, at one k-point of the cell. Its own states, a split-off one or another valley may lie further into the gap."], "members": [{"member": "0.926% of the Si sites (4.5×10²⁰ cm⁻³)", "r²SCAN": 0.003, "TASK": 0.003, "LAK": 0.002}, {"member": "1.56% of the Si sites (7.6×10²⁰ cm⁻³)", "HSE06": 0.004, "r²SCAN": 0.004, "TASK": 0.005, "LAK": 0.003}, {"member": "3.12% of the Si sites (1.5×10²¹ cm⁻³)", "HSE06": 0.01, "r²SCAN": 0.011, "TASK": 0.012, "LAK": 0.008}, {"member": "3.7% of the Si sites (1.8×10²¹ cm⁻³)", "HSE06": 0.006, "r²SCAN": 0.007, "TASK": 0.008, "LAK": 0.005}, {"member": "6.25% of the Si sites (3.0×10²¹ cm⁻³)", "HSE06": 0.023, "r²SCAN": 0.025, "TASK": 0.028, "LAK": 0.02}], "agreement": {"margin": 0.01, "all methods": {"on_each_member's_sign": {"agree": 1, "disagree": 0, "too_close_to_tell": 4}, "on_each_pair's_order": {"agree": 4, "disagree": 0, "too_close_to_tell": 6}}, "TASK against r²SCAN": {"on_each_member's_sign": {"agree": 2, "disagree": 0, "too_close_to_tell": 3}, "on_each_pair's_order": {"agree": 4, "disagree": 0, "too_close_to_tell": 6}, "mean_difference": 0.0012, "mean_absolute_difference_as_percent_of_the_mean_size": null, "mean_absolute_difference_in_changes_between_members_as_percent_of_their_mean_size": 11.8}, "LAK against r²SCAN": {"on_each_member's_sign": {"agree": 1, "disagree": 0, "too_close_to_tell": 4}, "on_each_pair's_order": {"agree": 4, "disagree": 0, "too_close_to_tell": 6}, "mean_difference": -0.0024, "mean_absolute_difference_as_percent_of_the_mean_size": null, "mean_absolute_difference_in_changes_between_members_as_percent_of_their_mean_size": 19.6}, "HSE06 against r²SCAN": {"on_each_member's_sign": {"agree": 1, "disagree": 0, "too_close_to_tell": 3}, "on_each_pair's_order": {"agree": 3, "disagree": 0, "too_close_to_tell": 3}, "mean_difference": -0.001, "mean_absolute_difference_as_percent_of_the_mean_size": 8.5, "mean_absolute_difference_in_changes_between_members_as_percent_of_their_mean_size": 9.0}}}, {"quantity": "the change in the gap once the lattice is free, in eV", "methods_and_checks": ["Plane-wave PAW calculations in VASP 6.6.1 (our patched build) of ordered supercells with the undoped lattice, on r²SCAN's structures (with rVV10 in a layered host), with no spin–orbit coupling. Our own script unfolds their bands onto the host's. None of these functionals has the carriers' dynamical screening, which narrows a real doped crystal's gap, and only the hybrid has part of their exchange. The gap's narrowing by carriers missed our check: for Si in β-Ga₂O₃ and Zn in GaAs, HSE06 gave only about 12% of that inferred from measurements, and the meta-GGAs about 5%. For 11 isovalent dopants in tetrahedral hosts and In₂O₃, HSE06's change of gap, with the lattice free, always had the measured sign, and a median error of 0.02 eV, or 18% (15 to 34% in the meta-GGAs). It missed our check on the differences between one host's dopants. The array's shape matters. For 147 dopants in two shapes of cell, scaled to one concentration, r²SCAN's change of gap differed by a median of 0.012 eV (28% of it), and for one in ten by over 0.04 eV, or more than its own size. The edges are the host's own, at Γ and at X, and each is the mean of any states that the dopant splits, at one k-point of the cell. Its own states, a split-off one or another valley may lie further into the gap. To that is added the undoped host's change of gap, in r²SCAN, under the strain that would free the doped cell."], "members": [{"member": "0.926% of the Si sites (4.5×10²⁰ cm⁻³)", "r²SCAN": 0.004, "TASK": 0.004, "LAK": 0.003}, {"member": "1.56% of the Si sites (7.6×10²⁰ cm⁻³)", "HSE06": 0.006, "r²SCAN": 0.006, "TASK": 0.007, "LAK": 0.005}, {"member": "3.12% of the Si sites (1.5×10²¹ cm⁻³)", "HSE06": 0.013, "r²SCAN": 0.014, "TASK": 0.015, "LAK": 0.011}, {"member": "3.7% of the Si sites (1.8×10²¹ cm⁻³)", "HSE06": 0.01, "r²SCAN": 0.01, "TASK": 0.012, "LAK": 0.008}, {"member": "6.25% of the Si sites (3.0×10²¹ cm⁻³)", "HSE06": 0.029, "r²SCAN": 0.031, "TASK": 0.034, "LAK": 0.026}], "agreement": {"margin": 0.01, "all methods": {"on_each_member's_sign": {"agree": 2, "disagree": 0, "too_close_to_tell": 3}, "on_each_pair's_order": {"agree": 4, "disagree": 0, "too_close_to_tell": 6}}, "TASK against r²SCAN": {"on_each_member's_sign": {"agree": 2, "disagree": 0, "too_close_to_tell": 3}, "on_each_pair's_order": {"agree": 4, "disagree": 0, "too_close_to_tell": 6}, "mean_difference": 0.0014, "mean_absolute_difference_as_percent_of_the_mean_size": 10.8, "mean_absolute_difference_in_changes_between_members_as_percent_of_their_mean_size": 11.3}, "LAK against r²SCAN": {"on_each_member's_sign": {"agree": 2, "disagree": 0, "too_close_to_tell": 3}, "on_each_pair's_order": {"agree": 4, "disagree": 0, "too_close_to_tell": 6}, "mean_difference": -0.0024, "mean_absolute_difference_as_percent_of_the_mean_size": 18.5, "mean_absolute_difference_in_changes_between_members_as_percent_of_their_mean_size": 16.1}, "HSE06 against r²SCAN": {"on_each_member's_sign": {"agree": 2, "disagree": 0, "too_close_to_tell": 2}, "on_each_pair's_order": {"agree": 3, "disagree": 0, "too_close_to_tell": 3}, "mean_difference": -0.00075, "mean_absolute_difference_as_percent_of_the_mean_size": 4.9, "mean_absolute_difference_in_changes_between_members_as_percent_of_their_mean_size": 8.9}}}, {"quantity": "the lattice's mean linear strain over the dopants' density, in Å³", "methods_and_checks": ["r²SCAN in VASP 6.6.1 (our patched build): the stress of an ordered supercell, relaxed at the undoped lattice, over the host's stiffness. Against measured lattices, for 17 dopants in Si, Ge, diamond, GaAs, GaSb and two oxides, the median error in the strain over the dopants' density was 0.25 Å³, or 9%, with every sign right, which passed our check. In those oxides, Nb's in SrTiO₃ was 1% too large, and Sn's in In₂O₃ 37% too small. It has no layered host."], "members": [{"member": "0.926% of the Si sites (4.5×10²⁰ cm⁻³)", "r²SCAN": 1.02}, {"member": "1.56% of the Si sites (7.6×10²⁰ cm⁻³)", "r²SCAN": 1.03}, {"member": "3.12% of the Si sites (1.5×10²¹ cm⁻³)", "r²SCAN": 1.02}, {"member": "3.7% of the Si sites (1.8×10²¹ cm⁻³)", "r²SCAN": 1.03}, {"member": "6.25% of the Si sites (3.0×10²¹ cm⁻³)", "r²SCAN": 1.03}]}]}